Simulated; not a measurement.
{"formula": "Ba6Ir2Au", "space_group": "P-31m", "property": "Mössbauer parameters", "of": {"nucleus": "193Ir"}, "method": {"name": "r²SCAN", "program": "dft", "known_error": "These runs use's own PAW data, which differ from the ground state's."}, "notes": ["Spin–orbit coupling is left out, which can move the gradients at and beside Ir and Au. In our tests it moved some heavy elements' by next to nothing, and Bi's in Bi₂Se₃ by over half."], "structure": {"cell": {"a": 7.774, "c": 7.521}, "sites": [["Ba", "6k", 0.3486, 0, 0.2251], ["Ir", "2c", "1/3", "2/3", 0], ["Au", "1b", 0, 0, 0.5]], "relaxed_in": "r²SCAN", "starting_structure": "a calculated one from the Alexandria database"}, "values": {"sites": {"Ir": {"isomer_shift_mm_per_s": 3.16, "quadrupole_splitting_mm_per_s": -0.68, "Vzz_1e21_V_per_m2": -4.42, "asymmetry": 0, "Vzz_axis": "along c"}}}, "ground_state": {"method": "r²SCAN", "program": "dft", "energy_above_hull_meV_per_atom": null, "magnetic_order": "none"}, "notes_on_the_results": {"notes": ["The parameters are for atoms at rest. Velocities are for the γ ray of 73 keV. The splitting has the sign of eQVzz, for the ground level's tabulated quadrupole moment Q of +751 mb (Stone, IAEA, INDC(NDS)-0833, 2021).", "By Löwdin's projections in the DFT code, Ir's d orbitals hold 8.37 electrons, and dxy + dx²−y² − (dxz + dyz)/2 − dz² is −0.02, with z along the axis of Vzz. These counts move charge from anions to cations, so they compare only between sites with like neighbours, and to about 0.03 electron. A positive imbalance makes Vzz more positive, but uneven p orbitals, which aren't counted, often outweigh it.", "The isomer shift is against Ir metal, from the density at the nucleus by a straight line that is fitted to the measured shifts of 7 sites. So few sites make the known error itself unsure, and five of them are complex ions, which we calculated in salts of our own choice.", "The remaining notes are on the crystal's structure and ground state.", "We don't give the energy above the hull, which is in doubt."]}, "run_times": {"this_property": ["r²SCAN single point with electric field gradients (9 atoms, 1,200 k-points): 3.3 min on 4 vCPUs (Intel Xeon).", "r²SCAN single point with electric field gradients on a coarser k-mesh as a check (9 atoms, 576 k-points): 64 s on 4 vCPUs (Intel Xeon).", "r²SCAN single point (9 atoms, 7×7×7 k-mesh): 51 s on 4 vCPUs (AMD EPYC).", "Together these used 21 vCPU-minutes."]}}